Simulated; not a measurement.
{"formula": "C10H11NO4", "space_group": "P-1", "property": "band gap", "method": {"name": "HSE06, without phonons or spin–orbit coupling, but for the values that name the coupling", "program": "dft", "known_error": ""}, "notes": ["Coordinates of k are in the reciprocal axes of the conventional cell."], "values": {"band_gap_eV": 3.69, "gap_type": "indirect", "valence_top_at": "zone-boundary point k = (0, 0.5, 0)", "conduction_bottom_at": "zone-boundary point k = (0.5, 0, 0)", "least_direct_gap_eV": 3.88, "least_direct_gap_at": "zone-boundary point k = (0, 0, 0.5)", "band_gap_with_spin_orbit_eV": 3.69}, "structure": {"cell": {"a": 6.399, "b": 7.17, "c": 10.212, "alpha": 93.8, "beta": 100.78, "gamma": 92.6}, "sites": [["C", "2i", 0.035, 0.2426, 0.4311], ["C", "2i", 0.045, 0.3115, 0.1409], ["C", "2i", 0.0829, 0.188, 0.675], ["C", "2i", 0.1367, 0.6514, 0.7907], ["C", "2i", 0.1377, 0.6806, 0.6614], ["C", "2i", 0.2316, 0.6825, 0.4469], ["C", "2i", 0.2784, 0.122, 0.6948], ["C", "2i", 0.3157, 0.6407, 0.5882], ["C", "2i", 0.3244, 0.5761, 0.876], ["C", "2i", 0.3714, 0.07, 0.8278], ["H", "2i", 0.013, 0.7659, 0.956], ["H", "2i", -0.0051, 0.2006, 0.7561], ["H", "2i", 0.1163, 0.446, 0.1206], ["H", "2i", 0.1677, 0.2357, 0.1996], ["H", "2i", 0.2746, 0.45, 0.9197], ["H", "2i", 0.3716, 0.1067, 0.6176], ["H", "2i", 0.3661, 0.4969, 0.5906], ["H", "2i", 0.3871, 0.6782, 0.9604], ["H", "2i", 0.3828, 0.0317, 0.071], ["H", "2i", 0.4526, 0.543, 0.8232], ["H", "2i", 0.4612, 0.73, 0.6257], ["O", "2i", 0.2046, 0.1846, 0.4147], ["O", "2i", 0.2827, 0.0882, 0.9255], ["O", "2i", 0.3122, 0.6596, 0.3496], ["O", "2i", 0.4392, 0.9979, 0.1652], ["N", "2i", 0.0298, 0.7561, 0.4427]], "relaxed_in": "r²SCAN+rVV10", "starting_structure": "a measured one from the Crystallography Open Database"}, "ground_state": {"method": "r²SCAN+rVV10", "program": "dft", "energy_above_hull_meV_per_atom": 185, "band_gap_eV": 2.89, "magnetic_order": "none"}, "notes_on_the_results": {"notes": ["Spin–orbit coupling doesn't change the gap in r²SCAN on this structure, and so is taken not to change HSE06's.", "The remaining notes are on the crystal's structure and ground state.", "Its volume ends 9% smaller than in the measured structure from which it began. The calculation leaves out thermal and zero-point expansion."]}, "run_times": {"this_property": ["HSE06 single point with band energies (52 atoms, 24 k-points, bands at 6 k-points): 24 s on 32 vCPUs (AMD EPYC).", "r²SCAN single point, 2 runs (52 atoms): 6 s (24 k-points) and 22 s (90 k-points) on 16 vCPUs.", "r²SCAN single point with band energies, 2 runs (52 atoms, 24 k-points): 10 s (bands at 74 k-points) and 43 s (bands at 114 k-points) on 16 vCPUs.", "r²SCAN+SOC single point with band energies (52 atoms, 24 k-points, with a search for the band edges over many further k-points): 35 s on 16 vCPUs (Intel Xeon).", "Together these used 44 vCPU-minutes.", "Of these, the runs added for a study of the band edges with spin–orbit coupling (methods run: r²SCAN, r²SCAN+SOC) used 31 vCPU-minutes.", "A calculation may also rest on runs that weren't added for it."]}}